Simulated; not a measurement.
{"formula": "TlLuS2", "space_group": "R-3m", "property": "spin–orbit splittings at the band edges", "method": {"name": "r²SCAN with spin–orbit coupling", "program": "dft", "known_error": "In our tests on 11 semiconductors with no atom heavier than tellurium, r²SCAN's split-off energies were typically 5% under the measured ones (in Carrier and Wei, arXiv:cond-mat/0403409), while its gaps are usually too narrow, and its spin splittings have had only one test against measurement (Sakano et al., arXiv:1205.3005)."}, "notes": ["The bands, and so the gap, were made self-consistent with spin–orbit coupling, with no atom moved.", "The crystal has an inversion, which with time reversal keeps every level twofold, so no band's spins are split.", "Coordinates of k are in the reciprocal axes of the conventional cell.", "The remaining notes are on the crystal's structure and ground state.", "The gap in r²SCAN is typically 20 to 30% too narrow, by our tests.", "With spin–orbit coupling a gap in r²SCAN is usually too narrow, so it needn't be nearer the real one than the gap without."], "values": {"r²SCAN_gap_without_the_coupling_eV": 1.44, "r²SCAN_gap_with_the_coupling_eV": 1.28, "valence_top_at": "zone-boundary point k = (0, 0, 1.5)", "conduction_bottom_at": "zone-boundary point k = (0, 0.5, 1)", "valence_spin_splitting_meV": 0, "valence_spin_splitting_coefficient_α_eV_Å": 0, "conduction_spin_splitting_meV": 0, "conduction_spin_splitting_coefficient_α_eV_Å": 0}, "structure": {"cell": {"a": 3.924, "c": 22.548}, "sites": [["Tl", "3a", 0, 0, 0], ["Lu", "3b", 0, 0, 0.5], ["S", "6c", 0, 0, 0.2314]], "relaxed_in": "r²SCAN", "starting_structure": "a calculated one from the Materials Project"}, "ground_state": {"method": "r²SCAN", "program": "dft", "energy_above_hull_meV_per_atom": 0, "magnetic_order": "none"}, "notes_on_the_results": {"notes": ["Without the coupling, neither edge is a threefold level that lies clear of the other bands, so no split-off energy is given."]}, "run_times": {"this_property": ["r²SCAN+SOC single point with band energies (4 atoms, 100 k-points, with a search for the band edges over many further k-points): 4 s on 16 vCPUs (AMD EPYC)."]}}